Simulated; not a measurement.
{"formula": "C18H16BrNO4", "space_group": "P2_1", "property": "effective masses", "method": {"name": "r²SCAN+rVV10 without spin–orbit coupling or phonons, as the bare bands' conductivity masses, averaged over each edge's carriers at 300 K", "program": "The DFT code and BoltzTraP2 26.3.1"}, "notes": ["A carrier's mass is the harmonic mean over directions.", "The distance to the next band is the least at one k-point, among the states within 0.1 eV of the edge.", "A density-of-states mass gives the effective density of states at 300 K, and can lie under the conductivity mass where a band isn't parabolic.", "Values are capped at 50 mₑ. A heavier mass is only rough, and the interpolation's noise can make it far too light.", "Coordinates of k are in the reciprocal axes of the conventional cell.", "The remaining notes are on the crystal's structure and ground state.", "In a crystal of molecules, the gap in r²SCAN+rVV10 was typically 35 to 45% narrower than by G₀W₀ in our tests."], "values": {"electron_mass_mₑ": 12, "electron_masses_by_direction_mₑ": {"along b": 4.7, "at 13° from the normal to the bc plane": 30, "at 13° from c": "over 50"}, "electron_density_of_states_mass_mₑ": 13, "effective_density_of_conduction_states_at_300_K_per_cm3": 1.2e+21, "conduction_bottom_at": "near k = (0.01, 0.38, −0.04)", "distance_to_the_next_conduction_band_eV": 0.0, "hole_mass_mₑ": 26, "hole_masses_by_direction_mₑ": {"along b": 10, "at 2° from c": "over 50", "at 2° from the normal to the bc plane": "over 50"}, "hole_density_of_states_mass_mₑ": 19, "effective_density_of_valence_states_at_300_K_per_cm3": 2.1e+21, "valence_top_at": "zone-boundary point k = (0.5, 0.5, −0.5)", "distance_to_the_next_valence_band_eV": 0.0}, "structure": {"cell": {"a": 9.387, "b": 8.176, "c": 10.478, "beta": 94.74}, "sites": [["C", "2a", 0.0119, -0.0255, 0.2913], ["C", "2a", 0.0276, 0.5248, 0.8448], ["C", "2a", 0.0563, 0.5, 0.4958], ["C", "2a", 0.1008, 0.0753, 0.0842], ["C", "2a", 0.1527, 0.362, 0.1843], ["C", "2a", 0.1924, 0.2077, 0.1485], ["C", "2a", 0.2098, 0.9367, 0.0736], ["C", "2a", 0.259, 0.47, 0.2328], ["C", "2a", 0.2583, 0.1662, 0.6916], ["C", "2a", 0.3351, 0.155, 0.1607], ["C", "2a", 0.3176, 0.1681, 0.5739], ["C", "2a", 0.3294, 0.2413, 0.7972], ["C", "2a", 0.4002, 0.4189, 0.2474], ["C", "2a", 0.4396, 0.2612, 0.2129], ["C", "2a", 0.4484, 0.2451, 0.5639], ["C", "2a", 0.4689, 0.8976, 0.0942], ["C", "2a", 0.4601, 0.3192, 0.7871], ["C", "2a", 0.4803, 0.8204, 0.3301], ["H", "2a", 0.0488, -0.0532, 0.5282], ["H", "2a", 0.0295, 0.6877, 0.0417], ["H", "2a", 0.042, 0.4005, 0.1709], ["H", "2a", 0.079, 0.4201, 0.8949], ["H", "2a", 0.1396, 0.4113, 0.4799], ["H", "2a", 0.1041, 0.6252, 0.8491], ["H", "2a", 0.0717, 0.6109, 0.4413], ["H", "2a", 0.1572, 0.1059, 0.7026], ["H", "2a", 0.2324, 0.5938, 0.2592], ["H", "2a", 0.2634, 0.1086, 0.4909], ["H", "2a", 0.282, 0.2394, 0.8883], ["H", "2a", 0.3776, 0.8784, 0.339], ["H", "2a", 0.4321, 0.8028, 0.0256], ["H", "2a", 0.4825, 0.5008, 0.2873], ["H", "2a", 0.4547, 0.474, 0.9519], ["H", "2a", 0.4966, 0.2452, 0.4735], ["O", "2a", 0.0549, 0.1168, 0.9557], ["O", "2a", 0.072, 0.5471, 0.6289], ["O", "2a", 0.1077, 0.8796, 0.3238], ["O", "2a", 0.1842, 0.8001, 0.0301], ["N", "2a", 0.3426, 0.9938, 0.1133], ["Br", "2a", 0.3643, 0.7061, 0.7539]], "relaxed_in": "r²SCAN+rVV10", "starting_structure": "a measured one from the Crystallography Open Database"}, "ground_state": {"method": "r²SCAN+rVV10", "program": "dft", "energy_above_hull_meV_per_atom": 239, "magnetic_order": "none"}, "notes_on_the_results": {"notes": ["The conduction band comes within 0.02 eV of its bottom at a point near k = (0.11, 0.42, −0.44) too.", "Electrons, whose edge lies at a point near k = (0.01, 0.38, −0.04): 4.65 mₑ along b, 30.3 at 13° from the normal to the bc plane and 100 at 13° from c, with a harmonic mean of 11.6. Their band comes within 0.02 eV of that edge at a point near k = (0.11, 0.42, −0.44), where the gap counts as direct. Their density-of-states mass, with all bands and valleys, is 13.1 mₑ. At the edge's own wavevector, the next band lies 0.05 eV higher. Among the states within 0.1 eV of the edge, that vertical distance falls to zero.", "The valence band comes within 0.02 eV of its top at a point near k = (0.11, 0.42, −0.44) too.", "Holes, whose edge lies at the zone-boundary point k = (0.5, 0.5, −0.5): 10.0 mₑ along b, 140 at 2° from c and 150 at 2° from the normal to the bc plane, with a harmonic mean of 26.4. Their band comes within 0.02 eV of that edge at a point near k = (0.11, 0.42, −0.44), where the gap counts as direct. Their density-of-states mass, with all bands and valleys, is 19.0 mₑ. Two bands meet at the edge, to within 5 meV.", "The remaining notes are on the crystal's structure and ground state.", "Its volume ends 6% smaller than in the measured structure from which it began. The calculation leaves out thermal and zero-point expansion."], "on_the_method": {"known_error": "We have no test on crystals of molecules or on bands as narrow as its electrons' and holes', whose masses depend strongly on the functional, and whose real carriers often hop as small polarons."}}, "run_times": {"this_property": ["r²SCAN+rVV10 single point with band energies, 6 runs (80 atoms, 18 k-points): from 12 s (bands at 2 k-points) to 4.5 min (bands at 320 k-points) on 16 vCPUs, summing to 14 min.", "BoltzTraP2, band interpolation and Boltzmann transport (80 atoms, 6 bands, 292 irreducible k-points): 3 s on 4 vCPUs (Intel Xeon).", "Together these used 3.7 vCPU-hours."]}}